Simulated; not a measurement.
{"formula": "Sc5Ni4Si6", "space_group": "Immm", "property": "optical response and colour of a metal", "method": {"name": "r²SCAN", "program": "dft", "known_error": "In our tests on 21 metals, its reflectance near 633 nm missed the measured one by 4 percentage points in the median, but by 19 to 28 in copper, TiN and AuAl₂, and in an earlier test by 38 in VN."}, "notes": ["The spectrum is that of independent particles, without local fields or spin–orbit coupling. The free electrons' damping isn't calculated, but taken as 0.1 eV. The transitions between bands are smeared by 0.1 eV, and their lifetimes, which would smooth peaks and dips, are left out.", "A reflectance is a flat surface's at normal incidence, and the colour is that of its mirror reflection in daylight. They and ε are means over polarisations. The film is free-standing and has that mean ε, and the sunlight is AM1.5G. The sphere is far smaller than the wavelength, and a value for a range is a mean over photon energy.", "The lowest plasmon is taken as the first energy at which ε₁ rises through zero with an ε₂ under 2, or under 5 if that zero is sharp. The strongest peak of energy loss can lie far higher. Over 8 eV ε₁ often grazes zero, so the plasmon can be many eV wide, and another zero could have counted. Its energy hasn't been tested against measurement."], "structure": {"cell": {"a": 3.896, "b": 8.999, "c": 13.028}, "sites": [["Sc", "2a", 0, 0, 0], ["Sc", "4h", 0, 0.1735, 0.5], ["Sc", "4i", 0, 0, 0.2738], ["Ni", "8l", 0, 0.2677, 0.1721], ["Si", "4j", 0.5, 0, 0.4091], ["Si", "8l", 0, 0.366, 0.345]], "relaxed_in": "r²SCAN", "starting_structure": "a calculated one, made by putting other elements into a structure from the Materials Project or the Crystallography Open Database and relaxing it with the learned potential PET-OMat"}, "values": {"unscreened_plasma_energy_of_free_electrons_eV": 2.05, "least_unscreened_plasma_energy_over_polarisations_eV": 1.29, "polarisation_of_plasmon_and_onset": "along a", "lowest_plasmon_eV": 17.42, "interband_onset_eV": null, "reflectance_percent": {"450 nm": 46, "550 nm": 51, "633 nm": 50, "650 nm": 49}, "permittivity_at_633_nm": {"ε1": 8.5, "ε2": 21}, "interband_ε2": {"0.5 eV": 40, "0.75 eV": 30, "1 eV": 26, "1.25 eV": 23, "1.5 eV": 20, "2 eV": 21, "3 eV": 15, "5 eV": 8.7}, "colour_CIELAB": {"L*": 76, "a*": -1, "b*": 4, "C*": 4}, "sunlight_absorbed_by_an_opaque_piece_percent": 49, "daylight_through_a_10_nm_film_percent": 23, "width_of_hyperbolic_range_eV": 0.0, "absorption_of_a_small_sphere_in_water_um2_per_um3": {"400 to 700 nm": 13, "700 to 1350 nm": 4.8}, "mean_interband_ε2_from_800_to_2500_nm": 27}, "ground_state": {"method": "r²SCAN", "program": "dft", "energy_above_hull_meV_per_atom": 5, "magnetic_order": "none"}, "notes_on_the_results": {"notes": ["The free electrons' plasma energy is 2.05 eV (2.7 along a, 1.9 along b and 1.3 along c). The plasmon is given for light polarised along a, where the crystal conducts best. That polarisation's ε₁ first rises through zero at 0.63 eV, but with an ε₂ of 37 that is too damped to count as a plasmon. The lowest zero that is sharp, or has little loss, is the plasmon at 17.42 eV.", "For light polarised along a, the ε₂ of the transitions between bands is already over 1 at 0.3 eV, the lowest energy that is looked at, so no onset is given. A clear window, in which it stays under 1 just above the plasmon, is looked for only where the plasmon lies under 5 eV.", "At 633 nm, by axis, ε is 5.3 + 21i along a, 11 + 28i along b and 8.8 + 15i along c. Depending on the polarisation, it reflects 51% along a, 55% along b and 43% along c, a contrast of 12 points.", "The absorption of a small sphere of it in water has no strong, clear peak between 0.5 and 5 eV, but rises to 51 μm² per μm³ by 5 eV. The sphere's plasmon needs ε₁ near −3.5 and a small ε₂.", "From 2.95 eV to 4.52 eV, ε₁ is negative for one polarisation and positive for another, and that is the widest of several such stretches. But to count as hyperbolic it has to be larger in size than ε₂ in both, and no such range is 0.05 eV wide. Within that stretch it comes nearest at 3.52 eV, where ε is 1.4 + 12i along a, −0.71 + 11i along b and −1.2 + 13i along c."]}, "run_times": {"this_property": ["r²SCAN single point with independent-particle optics (15 atoms, 288 k-points, 144-point k-mesh for the optics, 191 bands, k·p interpolation between the k-points): 2.0 min on 4 vCPUs (AMD EPYC)."]}}